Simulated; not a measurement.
{"formula": "InAlP2", "space_group": "P-4m2", "property": "a dopant's or impurity's charge states, levels and formation energy", "of": {"defect": "W on In's site"}, "series": ["Guests on In's site in InAlP2 (P-4m2)", "W on In's site in different crystals"], "results": {"r²SCAN": {"method": {"name": "r²SCAN supercell at one k-point, searched from several starting structures in PBEsol, corrected for its size, and set against HSE06's band edges, with the energies of the states that are stable or nearly so from a larger supercell of 96 atoms", "program": "VASP 6.6.1 for the supercells and the alignment of the band edges, and our DFT code for the host's permittivities, gap in HSE06 and competing phases, with our own scripts for the search, the relaxations and the size correction", "known_error": "As it's run here, against 33 measured levels of 4d and 5d metals on a site (21 in Si or Ge), this method was 0.18 eV off on average, or 14% of the gap (35% at worst), and mostly too high, where guessing mid-gap is 26% off. Any that it didn't find in the gap (5) count as at its edge. That passed our mark. The tests of the method as it's run here weren't blind: the calculation, and our rules for which values count, were refined after results on those cases had been seen, though nothing was fitted to them. Formation energies were checked only for 8 interstitial 3d metals in Si, and were 0.43 eV (16%) from measured ones on average, and mostly too low.", "formation_energies": "They are VASP's, all lowered by 0.09 eV, which is our DFT code's difference from it on single points at a charge of +1, each with its own elements. That is because VASP's PAW files here are lighter."}, "values": {"host_band_gap_in_HSE06_eV": 2.27, "stable_charges": [2, 1, 0, -1], "transition_levels": [{"charges": "+2/+1", "above_valence_band_eV": 0.2, "below_conduction_band_eV": 2.06}, {"charges": "+1/0", "above_valence_band_eV": 1.41, "below_conduction_band_eV": 0.86}, {"charges": "0/-1", "above_valence_band_eV": 1.88, "below_conduction_band_eV": 0.39}], "formation_energy_with_fermi_level_at_valence_band_top_eV": {"+2": 1.49, "+1": 1.69, "0": 3.1, "-1": 4.98, "-2": 7.6, "-3": 10.46}, "formation_energy_with_fermi_level_in_mid_gap_eV": 2.83, "growth_for_these_energies": {"favours_the_defect": "most", "chemical_potentials_from_elements_at_0_K_eV": {"W": -0.09, "In": 0.0}, "in_equilibrium_with": ["the phases into which the crystal would decompose, in its place", "solid InP from the Materials Project", "solid WP (structure by analogy)"]}, "unpaired_electrons": {"+2": 1, "+1": 2, "0": null, "-1": null}}, "bader_charges": {"method": "Bader's partition of r²SCAN's density in our DFT code, on VASP's structures and spins, in units of e. They are usually much smaller than formal charges.", "by_the_cell's_charge": {"+2": {"guest": 1.25, "atom_that_it_replaces": 0.97, "nearest_neighbours": [{"element": "P", "count": 4, "mean_charge": -1.41, "in_the_perfect_crystal": -1.59}]}, "+1": {"guest": 1.17, "atom_that_it_replaces": 0.97, "nearest_neighbours": [{"element": "P", "count": 4, "mean_charge": -1.48, "in_the_perfect_crystal": -1.59}]}, "0": {"guest": 1.04, "atom_that_it_replaces": 0.97, "nearest_neighbours": [{"element": "P", "count": 4, "mean_charge": -1.53, "in_the_perfect_crystal": -1.59}]}, "−1": {"guest": 0.89, "atom_that_it_replaces": 0.97, "nearest_neighbours": [{"element": "P", "count": 4, "mean_charge": -1.58, "in_the_perfect_crystal": -1.59}]}}}, "second_code": {"method": "Our DFT code repeated the stable states in r²SCAN as single points on VASP's structures and spins, with its own PAW files and its own energies of the elements. It then searched each for a lower electronic state, with the spin free and the atoms held. The structures, the band edges, any change in a larger supercell and any hydrogen-like estimate are taken from the first calculation, so those aren't checked.", "levels_above_valence_band": {"(+2/+1)": {"VASP_eV": 0.2, "dft_eV": 0.21, "difference_as_percent_of_the_gap": 0.4}, "(+1/0)": {"VASP_eV": 1.41, "dft_eV": 1.42, "difference_as_percent_of_the_gap": 0.6}, "(0/−1)": {"VASP_eV": 1.88, "difference_as_percent_of_the_gap": 0.5}}, "formation_energy_from_the_elements_in_mid_gap": {"VASP_eV": 2.83, "dft_eV": 2.74, "difference_as_percent": -3.2}, "search_by_charge": {"+2": "It found no state more than 0.05 eV lower.", "+1": "It found no state more than 0.05 eV lower.", "0": "It found no state more than 0.05 eV lower.", "−1": "It found no state more than 0.05 eV lower."}}, "g0w0": {"method": "Our DFT code ran G₀W₀ from r²SCAN, without spin–orbit coupling, on the host's own cell, with a k-mesh of 4×4×3, and on the defect's closed shells, with the supercell's 48 sites and one k-point. A closed shell's quasiparticle gives the level with the atoms held, and our own code corrects that for the cell's size, taking its charge as a point. VASP's energy of the relaxation that follows is added where an electron leaves, and subtracted where one arrives. A level that takes several electrons at once is the mean of its steps. These levels weren't converged in the cell's size or checked against measurements, and a d or f level can depend strongly on the functional from which G₀W₀ starts.", "host's_gap_eV": 2.49, "levels": {"(0/−1)": {"r²SCAN's_level_as_percent_of_HSE06's_gap": 83, "G₀W₀'s_level_above_its_valence_band_eV": 2.05, "as_percent_of_its_gap": 82, "steps": [{"from_charge": -1, "to_charge": 0, "G₀W₀'s_level_with_the_atoms_held_eV": 1.96, "r²SCAN's_relaxation_energy_eV": 0.08, "change_in_a_larger_supercell_eV": 0.01}]}}}}, "HSE06": {"method": {"name": "HSE06 supercell at one k-point, with the atoms relaxed from where r²SCAN left them after a search in PBEsol, and corrected for its size, with r²SCAN's changes of energy in a larger supercell of 96 atoms", "program": "Our DFT code, after the semilocal runs in VASP 6.6.1, with our own scripts for the search, the relaxations and the size correction", "known_error": "As it's run here, against 33 measured levels of 4d and 5d metals on a site (21 in Si or Ge), this method was 0.12 eV off on average, or 10% of the gap (32% at worst), and mostly too high, where guessing mid-gap is 26% off. Any that it didn't find in the gap (6) count as at its edge. That passed our mark. The tests of the method as it's run here weren't blind: the calculation, and our rules for which values count, were refined after results on those cases had been seen, though nothing was fitted to them."}, "values": {"host_band_gap_eV": 2.27, "stable_charges": [2, 1, 0, -1], "transition_levels": [{"charges": "+2/+1", "above_valence_band_eV": 0.1, "below_conduction_band_eV": 2.17}, {"charges": "+1/0", "above_valence_band_eV": 1.33, "below_conduction_band_eV": 0.94}, {"charges": "0/-1", "above_valence_band_eV": 1.92, "below_conduction_band_eV": 0.34}], "capture_of_a_carrier": {"charge_before": 0, "captures": "hole", "zero_phonon_line_eV": 1.33, "relaxation_energy_eV": 0.22, "mean_phonon_energy_meV": 36, "huang_rhys_factor": 6.2, "classical_barrier_to_nonradiative_capture_eV": 1.37, "emission_peak_if_radiative_eV": 1.1, "emission_width_at_300_K_eV": 0.27}}}, "DD-RSH-CAM": {"method": {"name": "DD-RSH-CAM supercell at one k-point, with the atoms relaxed from where r²SCAN left them after a search in PBEsol, and corrected for its size, with r²SCAN's changes of energy in a larger supercell of 96 atoms", "program": "Our DFT code, after the semilocal runs in VASP 6.6.1, with our own scripts for the search, the relaxations and the size correction", "known_error": "As it's run here, against 31 measured levels of 4d and 5d metals on a site (21 in Si or Ge), this method was 0.17 eV off on average, or 13% of the gap (32% at worst), and mostly too high, where guessing mid-gap is 25% off. Any that it didn't find in the gap (6) count as at its edge. That passed our mark. It gave no value for 2 more. The tests of the method as it's run here weren't blind: the calculation, and our rules for which values count, were refined after results on those cases had been seen, though nothing was fitted to them."}, "values": {"host_band_gap_eV": 2.38, "stable_charges": [2, 1, 0, -1], "transition_levels": [{"charges": "+2/+1", "above_valence_band_eV": 0.11, "below_conduction_band_eV": 2.26}, {"charges": "+1/0", "above_valence_band_eV": 1.38, "below_conduction_band_eV": 1.0}, {"charges": "0/-1", "above_valence_band_eV": 2.04, "below_conduction_band_eV": 0.33}], "capture_of_a_carrier": {"charge_before": 0, "captures": "hole", "zero_phonon_line_eV": 1.38, "relaxation_energy_eV": 0.23, "mean_phonon_energy_meV": 36, "huang_rhys_factor": 6.4, "classical_barrier_to_nonradiative_capture_eV": 1.41, "emission_peak_if_radiative_eV": 1.14, "emission_width_at_300_K_eV": 0.28}}}}, "formation_energy_from_the_elements_in_mid_gap": {"about": "The guest comes from its element at 0 K, and any atom that it replaces returns to its own, so no compound limits their chemical potentials. The Fermi level is in the middle of HSE06's gap, and each method has its own lowest charge there. The elements have r²SCAN's structures and magnetic orders in each method, but for weak moments and moves worth under 0.05 eV, and any change that r²SCAN found in a larger supercell is added in each. Unless it's noted otherwise, the r²SCAN and rev-vdW-DF2 values are VASP's, shifted by our DFT code's difference from it on single points in r²SCAN. The HSE06 value comes from the same code and supercells as its levels, with no dispersion forces. The rev-vdW-DF2 value comes from single points in VASP on r²SCAN's structures and spins, at each charge within 0.5 eV of the lowest in r²SCAN. HSE06's and rev-vdW-DF2's formation energies haven't been checked against measurements. HSE06's value rests on elemental W, and a hybrid is poorly suited to a metal with partly filled d bands.", "r²SCAN": {"program": "VASP, shifted towards our DFT code", "charge": 1, "energy_eV": 2.74}, "HSE06": {"program": "our DFT code", "charge": 1, "energy_eV": 2.88, "by_charge_with_fermi_level_at_valence_band_top_eV": {"+2": 1.65, "+1": 1.74, "0": 3.07, "−1": 4.99}}, "rev-vdW-DF2": {"program": "VASP, shifted towards our DFT code", "charge": 1, "energy_eV": 2.75}, "agreement": {"on_the_sign": "they agree", "spread_eV": 0.14, "spread_as_percent_of_the_mean_size": 5}}, "explaining_quantities": {"about": "These are for the first supercell, and the charges that came out stable, except those whose energy is only an estimate. Each functional relaxes from the last one's structure, and stops once it's predicted to gain under 8 meV more (16 in r²SCAN, after its first step), so distances may be a few hundredths of an Å off its own minimum, or still the last one's. One k-point can split bonds that should be equal, by as much as 6% for a soft centre in a narrow gap, and so a splitting of that size doesn't show a real distortion. A guest's move off its site may be false too. Orbitals are Kohn–Sham ones at the supercell's one k-point, which misses the band edges, and count from that functional's own valence-band top with no correction for the cell's charge, so they aren't transition levels. The nearest atoms needn't all be bonded.", "host_band_edges_on_r²SCAN's_structure_with_the_mean_potentials_aligned": {"r²SCAN": {"valence_band_top_eV": 0.0, "conduction_band_bottom_eV": 1.92}, "HSE06": {"valence_band_top_eV": -0.27, "conduction_band_bottom_eV": 2.0}}, "host_static_permittivity_in_r²SCAN_principal_values": [10.9, 10.9, 11.0], "r²SCAN": {"moments_and_shares": "within VASP's atomic spheres", "nearest_atoms_of_the_replaced_atom_Å": {"P": [2.54, 2.54, 2.54, 2.54]}, "by_charge": {"+2": {"nearest_atoms_Å": {"P": [2.36, 2.36, 2.37, 2.37]}, "guest_off_its_site_Å": 0.02, "largest_move_of_a_host_atom_Å": 0.2, "the_cell's_moment_μB": 1, "moment_on_the_guest_μB": 0.86, "highest_filled_orbital": {"eV": -0.17, "percent_on_the_guest": 60}, "lowest_empty_orbital": {"eV": 0.32, "percent_on_the_guest": 61}}, "+1": {"nearest_atoms_Å": {"P": [2.39, 2.39, 2.39, 2.39]}, "guest_off_its_site_Å": 0.01, "largest_move_of_a_host_atom_Å": 0.16, "the_cell's_moment_μB": 2, "moment_on_the_guest_μB": 1.5, "highest_filled_orbital": {"eV": 0.13, "percent_on_the_guest": 58}, "lowest_empty_orbital": {"eV": 1.3, "percent_on_the_guest": 70}}, "0": {"is_settled": false, "nearest_atoms_Å": {"P": [2.38, 2.38, 2.38, 2.39]}, "guest_off_its_site_Å": 0.01, "largest_move_of_a_host_atom_Å": 0.16, "the_cell's_moment_μB": 1, "moment_on_the_guest_μB": 0.8, "highest_filled_orbital": {"eV": 1.16, "percent_on_the_guest": 71}, "lowest_empty_orbital": {"eV": 1.58, "percent_on_the_guest": 81}}, "-1": {"is_settled": false, "nearest_atoms_Å": {"P": [2.36, 2.36, 2.37, 2.37]}, "guest_off_its_site_Å": 0.01, "largest_move_of_a_host_atom_Å": 0.18, "the_cell's_moment_μB": 0, "highest_filled_orbital": {"eV": 1.39, "percent_on_the_guest": 82}, "lowest_empty_orbital": {"eV": 1.95, "percent_on_the_guest": 47}}}}, "HSE06": {"moments_and_shares": "Hirshfeld's and Voronoi's, in our DFT code", "nearest_atoms_of_the_replaced_atom_Å": {"P": [2.54, 2.54, 2.54, 2.54]}, "by_charge": {"+2": {"nearest_atoms_Å": {"P": [2.34, 2.34, 2.35, 2.35]}, "guest_off_its_site_Å": 0.02, "largest_move_of_a_host_atom_Å": 0.22, "the_cell's_moment_μB": 1, "moment_on_the_guest_μB": 0.8, "highest_filled_orbital": {"eV": -0.29, "percent_on_the_guest": 27}, "lowest_empty_orbital": {"eV": 0.77, "percent_on_the_guest": 39}}, "+1": {"nearest_atoms_Å": {"P": [2.38, 2.38, 2.38, 2.38]}, "guest_off_its_site_Å": 0.02, "largest_move_of_a_host_atom_Å": 0.17, "the_cell's_moment_μB": 2, "moment_on_the_guest_μB": 1.45, "highest_filled_orbital": {"eV": 0.04, "percent_on_the_guest": 34}, "lowest_empty_orbital": {"eV": 1.73, "percent_on_the_guest": 33}}, "0": {"nearest_atoms_Å": {"P": [2.41, 2.41, 2.42, 2.42]}, "guest_off_its_site_Å": 0.03, "largest_move_of_a_host_atom_Å": 0.17, "the_cell's_moment_μB": 3, "moment_on_the_guest_μB": 2.04, "highest_filled_orbital": {"eV": 1.04, "percent_on_the_guest": 38}, "lowest_empty_orbital": {"eV": 2.13, "percent_on_the_guest": 33}}, "-1": {"nearest_atoms_Å": {"P": [2.35, 2.35, 2.36, 2.37]}, "guest_off_its_site_Å": 0.02, "largest_move_of_a_host_atom_Å": 0.19, "the_cell's_moment_μB": 0, "highest_filled_orbital": {"eV": 1.33, "percent_on_the_guest": 46}, "lowest_empty_orbital": {"eV": 2.36, "percent_on_the_guest": 16}}}}, "DD-RSH-CAM": {"moments_and_shares": "Hirshfeld's and Voronoi's, in our DFT code", "nearest_atoms_of_the_replaced_atom_Å": {"P": [2.54, 2.54, 2.54, 2.54]}, "by_charge": {"+2": {"nearest_atoms_Å": {"P": [2.34, 2.34, 2.34, 2.34]}, "guest_off_its_site_Å": 0.02, "largest_move_of_a_host_atom_Å": 0.23, "the_cell's_moment_μB": 1, "moment_on_the_guest_μB": 0.84, "highest_filled_orbital": {"eV": -0.35, "percent_on_the_guest": 16}, "lowest_empty_orbital": {"eV": 0.91, "percent_on_the_guest": 38}}, "+1": {"nearest_atoms_Å": {"P": [2.38, 2.38, 2.38, 2.38]}, "guest_off_its_site_Å": 0.02, "largest_move_of_a_host_atom_Å": 0.18, "the_cell's_moment_μB": 2, "moment_on_the_guest_μB": 1.49, "highest_filled_orbital": {"eV": -0.06, "percent_on_the_guest": 30}, "lowest_empty_orbital": {"eV": 1.88, "percent_on_the_guest": 32}}, "0": {"nearest_atoms_Å": {"P": [2.41, 2.41, 2.42, 2.42]}, "guest_off_its_site_Å": 0.03, "largest_move_of_a_host_atom_Å": 0.18, "the_cell's_moment_μB": 3, "moment_on_the_guest_μB": 2.08, "highest_filled_orbital": {"eV": 0.98, "percent_on_the_guest": 37}, "lowest_empty_orbital": {"eV": 2.28, "percent_on_the_guest": 32}}, "-1": {"nearest_atoms_Å": {"P": [2.35, 2.35, 2.35, 2.36]}, "guest_off_its_site_Å": 0.02, "largest_move_of_a_host_atom_Å": 0.2, "the_cell's_moment_μB": 0, "highest_filled_orbital": {"eV": 1.26, "percent_on_the_guest": 44}, "lowest_empty_orbital": {"eV": 2.49, "percent_on_the_guest": 15}}}}}, "structure": {"host": {"relaxed_in": "r²SCAN", "relaxed_by": "our DFT code", "cell": {"a": 4.016, "c": 5.694}, "sites": [["In", "1a", 0, 0, 0], ["Al", "1c", 0.5, 0.5, 0.5], ["P", "2g", 0, 0.5, 0.2724]], "starting_structure": "a calculated one, made by putting other elements into a structure from the Materials Project or the Crystallography Open Database and relaxing it with the learned potential PET-OMat"}, "defect_in_r²SCAN": {"supercell_vectors_Å": [[-4.016, -8.033, -5.694], [4.016, -8.033, 5.694], [-8.033, 4.016, 5.694]], "the_16_nearest_atoms_from_the_guest_by_charge_Å": {"+2": [["P", -1.84, -0.01, -1.48], ["P", 1.84, 0.01, -1.48], ["P", -0.01, 1.87, 1.45], ["P", 0.01, -1.88, 1.44], ["Al", 2.05, 1.97, 2.83], ["Al", -2.04, -1.99, 2.83], ["In", -4.02, 0.01, 0.06], ["Al", 2.06, -1.98, 2.83], ["Al", 1.98, -2.04, -2.85], ["Al", -2.06, 1.98, 2.85], ["In", 4.03, 0.0, 0.04], ["Al", -1.96, 2.06, -2.86], ["Al", -1.97, -2.07, -2.87], ["Al", 2.0, 2.06, -2.85], ["In", -0.01, -4.06, -0.07], ["In", 0.03, 4.06, -0.06]], "+1": [["P", 0.0, -1.91, 1.44], ["P", 1.89, 0.01, -1.47], ["P", -1.88, 0.0, -1.47], ["P", -0.01, 1.91, 1.45], ["Al", 2.03, 1.97, 2.82], ["Al", -2.02, -1.99, 2.83], ["Al", 2.04, -1.98, 2.82], ["In", -4.01, 0.01, 0.03], ["Al", 1.98, -2.02, -2.84], ["Al", -2.04, 1.98, 2.84], ["Al", -1.97, 2.04, -2.85], ["In", 4.02, -0.01, 0.01], ["Al", 2.0, 2.04, -2.84], ["Al", -1.98, -2.04, -2.86], ["In", 0.0, -4.04, -0.05], ["In", 0.02, 4.04, -0.04]], "0, not settled": [["P", -0.01, 1.89, 1.44], ["P", 0.0, -1.89, 1.45], ["P", -1.89, 0.01, -1.46], ["P", 1.89, 0.0, -1.45], ["Al", 2.01, 1.98, 2.83], ["Al", 2.02, -1.98, 2.82], ["Al", -2.0, -1.99, 2.83], ["Al", -1.98, -2.01, -2.84], ["Al", -2.01, 1.98, 2.83], ["Al", 1.99, -2.01, -2.82], ["In", -4.0, 0.01, 0.01], ["Al", -1.97, 2.02, -2.84], ["Al", 2.0, 2.02, -2.82], ["In", 0.01, -4.01, 0.0], ["In", 0.01, 4.02, 0.0], ["In", 4.02, -0.01, -0.01]], "-1, not settled": [["P", -0.01, -1.87, 1.44], ["P", -0.02, 1.86, 1.45], ["P", -1.87, 0.0, -1.46], ["P", 1.87, 0.0, -1.46], ["Al", 1.98, 1.99, 2.82], ["Al", 1.99, -2.0, 2.81], ["In", -3.98, 0.0, -0.01], ["In", -0.01, 3.98, 0.02], ["In", 0.0, -3.99, 0.01], ["In", 3.99, 0.0, -0.03], ["Al", -2.0, -2.0, 2.82], ["Al", -2.0, 1.99, 2.82], ["Al", 2.0, 2.0, -2.82], ["Al", 1.99, -2.0, -2.82], ["Al", -1.99, 2.0, -2.83], ["Al", -2.0, -2.0, -2.83]]}}}, "notes": {"on all the methods": ["Charges from +3 to −3 were calculated, in a supercell of 48 atoms whose images lie 10.6 Å apart. There, at one mean-value k-point, away from Γ, VASP relaxed 61 defect structures with PBEsol, and then, with r²SCAN, the best at each charge that the defect held. A relaxation stops, often at its first step in the second functional, once it is predicted to gain under 4 meV more in the first or 8 meV in the second (16 after its first step), and that gain is counted. One that runs out of steps may have up to 50 meV left. The size correction (after Kumagai and Oba) uses a static permittivity of 10.9 to 11.0 by axis. Of the structures in PBEsol, 32 began from random distortions, at charges of +3, +2, +1, 0, −1 and −2. Where PBEsol left other forms near the best there, the lowest few were relaxed in r²SCAN too. That stage found no clearly lower state that is counted.", "Only the nearest neighbours are listed, so longer bonds may be left out.", "Every value leaves out spin–orbit coupling, which in r²SCAN narrows the host's gap by 0.05 eV (3%). It is strong in the 5d shell of W, so any level or spin that involves that shell is less sure.", "The host was relaxed with its symmetry kept. On a coarser k-mesh that both codes took, VASP's gap with the supercell's PAW files differs from our DFT code's in HSE06 by +0.003 eV (+0.1%), and in DD-RSH-CAM by +0.011 eV (+0.5%).", "DD-RSH-CAM's share of exact exchange comes from the electronic permittivity in r²SCAN, and wasn't made self-consistent. Fitted to the screening in the random-phase approximation on r²SCAN's bands, its inverse range is 1.22 Å⁻¹.", "The search can still miss a lower structure. In 91 settled defects of a random sample, twelve further random starting structures at each charge that they held lowered the least energy at some Fermi level by over 0.1 eV in 11, in r²SCAN's first supercell. The median of those falls was 0.4 eV (17% of the gap), and the largest 1.9 eV. Counting unstable charges too, 27 of 424 states fell by over 0.1 eV. This record's values include no such further random structures.", "To scale any error here, 0.1 eV is 4.4% of this crystal's gap in HSE06. The tests and other runs of ours that the methods' notes cite mostly used earlier builds of the programs."], "on r²SCAN": ["Aligned by the mean electrostatic potential, HSE06's valence-band top lies 0.27 eV below r²SCAN's, and its conduction-band bottom 0.08 eV above r²SCAN's, whose gap is 1.92 eV with the supercell's settings. Unless it is said below, a deep level stays put while those edges move, so its depth changes by that edge's shift.", "With r²SCAN, VASP also relaxed the states that are stable or nearly so in a larger supercell, of 96 atoms whose images lie 13.9 Å apart, and corrected them likewise. That changed their energies by −0.01 eV at +2, +0.10 eV at +1, +0.17 eV at 0, +0.17 eV at −1 and +0.25 eV at −2. The results include those changes, while the structures and the relaxation that follows a capture are the first cell's. Any other charge takes the change of the nearest one that was repeated. Counting from the valence-band top, the first cell alone gave (+2/+1) at 0.10 eV; (+1/0) at 1.34 eV; (0/−1) at 1.87 eV. A still larger cell might move (+2/+1) by up to as much again, either way.", "At a charge of +2, with one unpaired electron and 83% of the atoms' spin on one W, it has 4 P at 2.36 Å, where In had 4 P at 2.54 Å. At a charge of +1, with two unpaired electrons and 82% of the atoms' spin on one W, it has 4 P at 2.39 Å, where In had 4 P at 2.54 Å. At a charge of 0, with one unpaired electron and 85% of the atoms' spin on one W, it has 4 P at 2.38 Å, where In had 4 P at 2.54 Å. At a charge of −1, it has 4 P at 2.37 Å, where In had 4 P at 2.54 Å.", "These energies put the crystal 14 meV per atom above its competing phases of other formulas, which is within the functional's error, so it is taken as level with them, which narrows the chemical potentials' range or fixes them.", "Of that relaxation, 0.06 eV is the correction for the cell's size, mostly for the ions' polarisation beyond it. The motion and its forces are only those within the cell. They relax too little within the cell for the phonons' energy to be told from noise, but by a classical estimate the band is 0.16 eV wide at half its height at 300 K. As it came, that energy is 35 meV, for a Huang–Rhys factor of 2.6, which is only for information. The two states' parabolas cross 4.8 eV up, which is the classical barrier to capture without light. Any error in HSE06's gap passes into these energies. This isn't the light of a transition within W's own d or f shells, which wasn't calculated. With so little relaxation the barrier can't be told from noise either. In our tests of an earlier version of this method in GaN, emission peaks were 0.15 to 0.9 eV too low, or 4 to 26% of its gap.", "Where W has a partly filled d or f shell, its levels are less sure, since r²SCAN misplaces such a shell. The spin isn't settled, since in the first supercell, with three unpaired electrons the charge of 0 lies only about 0.04 eV higher than with one; and with two unpaired electrons the charge of −1 lies only about 0.13 eV higher than with none. That near the valence-band top, and at so high a charge, (+2/+1) may not lie in the gap at all, given the error of the correction for the cell's size.", "At a charge of +3, where it isn't stable, the last carriers may be the band's own, which only so small a cell holds near the defect. The size correction reaches 1.7 eV in the first supercell, so the energy at a charge of −3 is less sure. The level (+2/+1) lies inside r²SCAN's own valence band, and would leave the gap if it moved with that edge to HSE06's.", "The chemical potentials rest on energies at 0 K in r²SCAN, by our DFT code, of the elements, the host and any competing phases, each relaxed within its symmetry and searched for lower magnetic states in small cells. Those phases were picked from lists of known and predicted crystals by earlier calculations and learned potentials' estimates, so one may have been missed. Unmeasured cells that seem to be only the host with a little of the guest weren't counted.", "The formation energy depends only on the difference between the two chemical potentials, and other pairs may give the same."], "on HSE06": ["Our DFT code then relaxed the perfect cell and ten of the defect's structures in HSE06, on the same lattice. The perfect cell's atoms hardly moved. The valence-band top and the gap of 2.27 eV are HSE06's by our DFT code for the crystal's own cell, whose atoms were relaxed likewise, but on a k-mesh and with its symmetry kept. That hardly changed the gap.", "At each structure's end our DFT code searched for a lower electronic state, with the net spin free. The atoms were held in that search, so it can miss a state that is lower only once they have moved. For the states that count it found none more than 0.03 eV lower.", "With r²SCAN, VASP also relaxed the states that are stable or nearly so in a larger supercell, of 96 atoms whose images lie 13.9 Å apart, and corrected them likewise. That changed their energies by −0.01 eV at +2, +0.10 eV at +1, +0.17 eV at 0, +0.17 eV at −1 and +0.25 eV at −2. HSE06 wasn't run in that cell, and its energies at those charges are given the same changes. A still larger cell might move a level by up to as much again, either way. Any other charge takes the change of the nearest one that was repeated.", "As the Fermi level rises through the gap, the defect's charge goes from +2 to +1, then 0, then −1. (+2/+1) lies 0.10 eV above the valence-band top and 2.17 eV below the conduction-band bottom. (+1/0) lies 1.33 eV above the valence-band top and 0.94 eV below the conduction-band bottom. (0/−1) lies 1.92 eV above the valence-band top and 0.34 eV below the conduction-band bottom.", "At a charge of +2, with one unpaired electron and 78% of the atoms' spin on one W, it has 4 P at 2.35 Å, where In had 4 P at 2.54 Å. At a charge of +1, with two unpaired electrons and 72% of the atoms' spin on one W, it has 4 P at 2.38 Å, where In had 4 P at 2.54 Å. At a charge of 0, with three unpaired electrons and 68% of the atoms' spin on one W, it has 4 P at 2.41 Å, where In had 4 P at 2.54 Å. At a charge of −1, it has 4 P at 2.36 Å, where In had 4 P at 2.54 Å.", "The defect's own relaxation in HSE06 gained 0.01 eV at +3, 0.01 eV at +2, 0.01 eV at +1, 0.01 eV at 0, 0.01 eV at −1, 0.01 eV at −2 and 0.01 eV at −3.", "At a charge of 0 the defect can capture a hole from the valence-band top, which frees 1.33 eV. The atoms then move, by 2.3 amu^½ Å in mass-weighted distance, and give 0.22 eV to phonons, so the emission peaks at 1.10 eV. Of that relaxation, 0.06 eV is the correction for the cell's size, mostly for the ions' polarisation beyond it. The motion and its forces are only those within the cell. By the forces that set off that motion, the phonons' mean energy is 36 meV, and so the Huang–Rhys factor is 6.2. That makes the band 0.21 eV wide at half its height in the cold, and 0.27 eV at 300 K. The two states' parabolas cross 1.4 eV up, which is the classical barrier to capture without light. Any error in HSE06's gap passes into these energies. Stiff modes rule the phonons' mean energy, so the Huang–Rhys factor is a lower bound. This isn't the light of a transition within W's own d or f shells, which wasn't calculated. This hybrid's light, as it's calculated here, wasn't checked against measurement.", "Where W has a partly filled d or f shell, its levels are less sure, since its starting structures and spins come from semilocal functionals, and a hybrid too can misplace such a shell. That near the valence-band top, and at so high a charge, (+2/+1) may not lie in the gap at all, given the error of the correction for the cell's size."], "on DD-RSH-CAM": ["Our DFT code then relaxed the perfect cell and ten of the defect's structures in DD-RSH-CAM, on the same lattice. The perfect cell's atoms moved by up to 0.01 Å, which gained 0.00 eV, and the defect's structures were given the same moves beforehand. The valence-band top and the gap of 2.38 eV are DD-RSH-CAM's by our DFT code for the crystal's own cell, whose atoms were relaxed likewise, but on a k-mesh and with its symmetry kept. That hardly changed the gap. DD-RSH-CAM's share of exact exchange falls from 100% at short range to 12% at long range, which is the inverse of the crystal's electronic permittivity, and is half way between at 0.4 Å.", "At each structure's end our DFT code searched for a lower electronic state, with the net spin free. The atoms were held in that search, so it can miss a state that is lower only once they have moved. For the states that count it found none more than 0.03 eV lower.", "With r²SCAN, VASP also relaxed the states that are stable or nearly so in a larger supercell, of 96 atoms whose images lie 13.9 Å apart, and corrected them likewise. That changed their energies by −0.01 eV at +2, +0.10 eV at +1, +0.17 eV at 0, +0.17 eV at −1 and +0.25 eV at −2. DD-RSH-CAM wasn't run in that cell, and its energies at those charges are given the same changes. A still larger cell might move a level by up to as much again, either way. Any other charge takes the change of the nearest one that was repeated.", "As the Fermi level rises through the gap, the defect's charge goes from +2 to +1, then 0, then −1. (+2/+1) lies 0.11 eV above the valence-band top and 2.26 eV below the conduction-band bottom. (+1/0) lies 1.38 eV above the valence-band top and 1.00 eV below the conduction-band bottom. (0/−1) lies 2.04 eV above the valence-band top and 0.33 eV below the conduction-band bottom.", "That puts (+2/+1) 2.06 eV, (+1/0) 0.86 eV and (0/−1) 0.39 eV below HSE06's conduction-band bottom.", "At a charge of +2, with one unpaired electron and 80% of the atoms' spin on one W, it has 4 P at 2.34 Å, where In had 4 P at 2.54 Å. At a charge of +1, with two unpaired electrons and 75% of the atoms' spin on one W, it has 4 P at 2.38 Å, where In had 4 P at 2.54 Å. At a charge of 0, with three unpaired electrons and 69% of the atoms' spin on one W, it has 4 P at 2.41 Å, where In had 4 P at 2.54 Å. At a charge of −1, it has 4 P at 2.35 Å, where In had 4 P at 2.54 Å.", "The defect's own relaxation in DD-RSH-CAM gained 0.02 eV at +3, 0.01 eV at +2, 0.01 eV at +1, 0.01 eV at 0, 0.01 eV at −1, 0.01 eV at −2 and 0.01 eV at −3.", "At a charge of 0 the defect can capture a hole from the valence-band top, which frees 1.38 eV. The atoms then move, by 2.4 amu^½ Å in mass-weighted distance, and give 0.23 eV to phonons, so the emission peaks at 1.14 eV. Of that relaxation, 0.06 eV is the correction for the cell's size, mostly for the ions' polarisation beyond it. The motion and its forces are only those within the cell. By the forces that set off that motion, the phonons' mean energy is 36 meV, and so the Huang–Rhys factor is 6.4. That makes the band 0.21 eV wide at half its height in the cold, and 0.28 eV at 300 K. The two states' parabolas cross 1.4 eV up, which is the classical barrier to capture without light. Any error in DD-RSH-CAM's gap passes into these energies. Stiff modes rule the phonons' mean energy, so the Huang–Rhys factor is a lower bound. This isn't the light of a transition within W's own d or f shells, which wasn't calculated. This hybrid's light, as it's calculated here, wasn't checked against measurement.", "Where W has a partly filled d or f shell, its levels are less sure, since its starting structures and spins come from semilocal functionals, and a hybrid too can misplace such a shell. That near the valence-band top, and at so high a charge, (+2/+1) may not lie in the gap at all, given the error of the correction for the cell's size."]}, "run_times": ["HSE06 single point, with a search for lower states, in our DFT code, 2 runs (48 atoms): 153 to 178 s each on 8 vCPUs (AMD EPYC, Intel Xeon).", "HSE06 relaxation, with a search for lower states, in our DFT code, 11 runs (48 atoms): 47 to 1,626 s each on 8 vCPUs (AMD EPYC, Intel Xeon).", "HSE06 band edges of the host in our DFT code, 2 runs (4 atoms): 12 to 17 s each on 16 vCPUs (Intel Xeon).", "HSE06 relaxation of the host's own cell in our DFT code (4 atoms): 10 s on 8 vCPUs (Intel Xeon).", "DD-RSH-CAM single point, with a search for lower states, in our DFT code, 2 runs (48 atoms): 170 to 355 s each on 8 vCPUs (Intel Xeon).", "DD-RSH-CAM relaxation, with a search for lower states, in our DFT code, 11 runs (48 atoms): 112 to 2,228 s each on 8 vCPUs (AMD EPYC, Intel Xeon).", "DD-RSH-CAM band edges of the host in our DFT code, 2 runs (4 atoms): 14 to 15 s each on 16 vCPUs (Intel Xeon).", "DD-RSH-CAM relaxation of the host's own cell in our DFT code (4 atoms): 28 s on 8 vCPUs (Intel Xeon).", "HSE06 single point of a reference in our DFT code, 2 runs (1 atoms): 14 to 15 s each on 8 vCPUs (AMD EPYC).", "r²SCAN single point, with a search for lower states, in our DFT code, 5 runs (48 atoms): 45 to 286 s each on 8 vCPUs (Intel Xeon).", "r²SCAN single point of a reference in our DFT code, 2 runs (1 atoms): 4 to 7 s each on 8 vCPUs (AMD EPYC).", "G₀W₀ of the host in our DFT code (4 atoms): 7 s on 16 vCPUs (AMD EPYC).", "G₀W₀ of a doped supercell in our DFT code (48 atoms): 61 s on 16 vCPUs (Intel Xeon)."]}